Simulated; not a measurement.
{"formula": "NbMoS4", "space_group": "Cmm2", "property": "magnetic ground state among collinear orders", "method": {"name": "r²SCAN+rVV10", "program": "dft", "known_error": "On insulators without a U in our tests, it told rightly whether a magnet has a net moment or is an antiferromagnet in 124 of 135, missed measured ordered moments by 0.4 μB on average, and gave an order to 9 of 22 that really have none. Its competing phases and elements may have used any of our builds. Put on one zero, their energies agreed within 0.13 meV per atom in nine of ten, but about one magnetic run in fifty ended in another state."}, "notes": ["The moments are spins alone, and a site's is that within a sphere whose radius is about 0.4 of its atom's shortest bond."], "caution": "Some of these results are doubtful; see the notes after them.", "values": {"magnetic_order": "antiferromagnetic", "kind_of_order_is_decided_in_this_method": true, "net_moment_μB_per_formula_unit": 0.0, "site_moments_μB": {"Mo": [0.23, -0.23]}, "list_of_orders": [{"order": "the ground state's order (spins opposed in all of the Mo–Mo pairs at 3.27 Å)", "energy_meV_per_magnetic_atom": -7.4}, {"order": "no moments", "energy_meV_per_magnetic_atom": 0}]}, "structure": {"cell": {"a": 3.273, "b": 12.301, "c": 5.656}, "sites": [["Nb", "2a", 0, 0, 0], ["Mo", "2b", 0, 0.5, 0.4896], ["S", "4e", 0, 0.1238, 0.656], ["S", "4e", 0, 0.3729, 0.1648]], "relaxed_in": "r²SCAN+rVV10", "starting_structure": "a calculated one from the Open Quantum Materials Database"}, "ground_state": {"method": "r²SCAN+rVV10", "program": "dft", "energy_above_hull_meV_per_atom": 19}, "notes_on_the_results": {"notes": ["By their coarse meshes of k-points, the list's energies can be several meV off.", "Another structure of this formula, one from the Materials Project in space group Pm, lies 6 meV per atom below the crystal.", "Spins are opposed in all of the Mo–Mo pairs at 3.27 Å. The spins form alternating (111) layers, 2.8 Å apart. Only some starts reach its moments, and DFT often gives such a metal moments that the real one lacks, so this one's may not be real.", "This is the lowest state found from eight collinear starts. The list's distances and energies, per Mo, are from rougher runs with fewer k-points, on the structure relaxed from parallel spins. With the two compared states relaxed and with the full k-points, this state lies 9.4 meV per Mo below the state without moments.", "In r²SCAN+rVV10, a gap as narrow as this crystal's is often half the real one, or less."]}}